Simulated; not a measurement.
{"formula": "RbNa2Hg2Br7", "space_group": "Imm2", "property": "electric field gradients and quadrupole couplings", "method": {"name": "r²SCAN+rVV10", "program": "dft", "known_error": "These runs use's own PAW data, which differ from the ground state's."}, "notes": ["The gradients are for atoms at rest. Vzz is the tensor's principal value of largest size. A coupling is the size of eQVzz/h, for the isotope's tabulated quadrupole moment Q (Stone, IAEA, INDC(NDS)-0833, 2021). A site's number counts its element's sites in the structure's order.", "Spin–orbit coupling is left out, which can move the gradients at and beside Hg. In our tests it moved some heavy elements' by next to nothing, and Bi's in Bi₂Se₃ by over half.", "We haven't compared a gradient at Hg with measurement, so the known error doesn't cover it.", "The remaining notes are on the crystal's structure and ground state.", "The gap of a halide in r²SCAN+rVV10 is typically 25 to 35% too narrow, by our tests."], "caution": "Some of these results are doubtful; see the notes after them.", "values": {"sites": {"Rb": {"Vzz_1e21_V_per_m2": 0.39, "asymmetry": 0.2, "isotope": "87Rb", "quadrupole_coupling_size_MHz": 1.26, "highest_NQR_line_MHz": 0.635}, "Na": {"Vzz_1e21_V_per_m2": 0.64, "asymmetry": 0.89, "isotope": "23Na", "quadrupole_coupling_size_MHz": 1.62, "highest_NQR_line_MHz": 0.912}, "Hg": {"Vzz_1e21_V_per_m2": 10.9, "asymmetry": 0.96, "Vzz_axis": "along a (towards a neighbouring Br)", "isotope": "201Hg", "quadrupole_coupling_size_MHz": 102, "highest_NQR_line_MHz": 58.2}, "Br1": {"Vzz_1e21_V_per_m2": 36.9, "asymmetry": 0.54, "isotope": "79Br", "quadrupole_coupling_size_MHz": 275, "highest_NQR_line_MHz": 144}, "Br2": {"Vzz_1e21_V_per_m2": 26.2, "asymmetry": 0.12, "isotope": "79Br", "quadrupole_coupling_size_MHz": 195, "highest_NQR_line_MHz": 97.9}, "Br3": {"Vzz_1e21_V_per_m2": 22.6, "asymmetry": 0.01, "isotope": "79Br", "quadrupole_coupling_size_MHz": 168, "highest_NQR_line_MHz": 84.2}, "Br4": {"Vzz_1e21_V_per_m2": 29.7, "asymmetry": 0.18, "isotope": "79Br", "quadrupole_coupling_size_MHz": 222, "highest_NQR_line_MHz": 111}}}, "structure": {"cell": {"a": 5.776, "b": 20.943, "c": 6.097}, "sites": [["Rb", "2a", 0, 0, 0], ["Na", "4d", 0, 0.2482, 0.4595], ["Hg", "4d", 0, 0.3822, 0.0323], ["Br", "2b", 0, 0.5, 0.8683], ["Br", "4d", 0, 0.1113, 0.4793], ["Br", "4d", 0, 0.2555, 0.9564], ["Br", "4d", 0, 0.3857, 0.4666]], "relaxed_in": "r²SCAN+rVV10", "starting_structure": "a calculated one from the Alexandria database"}, "ground_state": {"method": "r²SCAN+rVV10", "program": "dft", "energy_above_hull_meV_per_atom": 45, "magnetic_order": "none"}, "notes_on_the_results": {"notes": ["Where the asymmetry is near 1, Vzz's sign and axis say little.", "The remaining notes are on the crystal's structure and ground state.", "The crystal's relaxation moved far from the starting structure."]}, "run_times": {"this_property": ["r²SCAN+rVV10 single point with electric field gradients (12 atoms, 144 k-points): 30 s on 4 vCPUs (Intel Xeon)."]}}